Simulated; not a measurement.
{"formula": "BiOAt", "space_group": "P4/nmm", "property": "refractive index and optical absorption", "method": {"name": "r²SCAN+rVV10 by independent particles, moved to HSE06's gap, without excitons, local fields, phonons or spin–orbit coupling", "program": "dft", "known_error": "In our test on PbTe, whose gap spin–orbit coupling nearly closes, this method falsely made it a solar cell of 28% efficiency."}, "notes": ["Local fields would lower the index and the absorption most for light polarised perpendicular to its layers. In our tests on four layered semiconductors, that index less the one within the layers was 0.2 to 0.6 too high, so a large birefringence may be half the real one, and a small one many times too small or of the wrong sign. If p, d or f levels of Bi and At form a band edge, spin–orbit coupling mixes them, which can shrink the spread between polarisations.", "The onsets share the error of HSE06's gap. In our tests on 56 compounds of Tl, Pb or Bi, HSE06 without spin–orbit coupling missed the measured gap by 0.5 eV on average, and was usually too wide.", "Coordinates of k are in the reciprocal axes of the conventional cell.", "The remaining notes are on the crystal's structure and ground state.", "Nearly all the compounds of At from which the hull is built are copies of like elements' compounds, so a missing competing phase is likelier than usual.", "Spin–orbit coupling, left out unless a result names it, is strong in At. In our r²SCAN tests it raised four astatides' formation energies by 0.2 eV per At atom, lowered KAtF₄'s by as much, and narrowed the astatides' gaps by up to 0.9 eV.", "The ground state's two gaps alone don't show whether spin–orbit coupling has inverted the bands.", "The gap in r²SCAN+rVV10 is typically 20 to 30% too narrow, by our tests.", "With spin–orbit coupling a gap in r²SCAN+rVV10 is usually too narrow, unless the bands are inverted, so it needn't be nearer the real one than the gap without."], "caution": "Some of these results are doubtful; see the notes after them.", "values": {"refractive_index_at_long_wavelengths": 2.86, "electronic_permittivity": 8.19, "refractive_index_at_589_nm": 3.27, "refractive_index_at_589_nm_by_polarisation": {"across c": 3.42, "along c": 2.94}, "birefringence_at_long_wavelengths": 0.266, "birefringence_at_589_nm": 0.478, "abbe_number": null, "onset_of_direct_absorption_at_1_per_μm_eV": 2.04, "onset_above_band_gap_eV": 0.52, "onset_of_direct_absorption_at_10_per_μm_eV": 3.0, "direct_absorption_at_589_nm_per_μm": 1.5, "efficiency_of_an_ideal_solar_cell_0.5_μm_thick_by_direct_absorption_percent": 14.6}, "structure": {"origin_choice": 2, "cell": {"a": 4.024, "c": 9.531}, "sites": [["Bi", "2c", 0.25, 0.25, 0.1265], ["O", "2a", 0.75, 0.25, 0], ["At", "2c", 0.25, 0.25, 0.6687]], "relaxed_in": "r²SCAN+rVV10", "starting_structure": "a guess, made by putting other elements into another crystal's structure, with its cell estimated from like compounds, by learned potentials and a fit to DFT's volumes"}, "ground_state": {"method": "r²SCAN+rVV10", "program": "dft", "energy_above_hull_meV_per_atom": 0, "magnetic_order": "none"}, "notes_on_the_results": {"notes": ["Spin–orbit coupling takes much of HSE06's gap, so this spectrum, which lacks it, may be far from the real one.", "Every transition is moved up by 0.37 eV, which makes the least direct gap 2.00 eV, as in HSE06. The band gap in HSE06 is 1.52 eV, and without phonons nothing is absorbed between the two.", "The transition across r²SCAN+rVV10's least direct gap, at a point near k = (0, 0, 0.33), is allowed: its Kane energy 2|p|²/m is 1.89 eV, as a mean over polarisations (2.8 across c and 0.00 along c). That is summed over the 2 transitions within about 0.03 eV of the lowest.", "Some polarisation reaches 1 per μm at 2.02 eV, and at 2.59 eV all of them do, a spread of 0.57 eV. By axis, it is first reached at 2.02 eV across c and 2.59 eV along c.", "Up to 9 eV, the mean ε₂, smoothed by 0.1 eV, has peaks of 11 at 3.8 eV and 15 at 4.9 eV.", "Light of 589 nm lies above the direct gap, so the index there is the real part of a complex one, which we haven't tested and which can change fast with the wavelength. The mean index rises by 0.3097 from 656 to 486 nm, for an Abbe number of 7.3, which doesn't count, since the crystal absorbs at or near those wavelengths.", "Sunlight (AM1.5G) offers 28.4 mA/cm² above the band gap of 1.52 eV, of which a film 500 nm thick on a mirror, with no reflection at its front, absorbs 13.2 by direct transitions. With only the radiative loss of a perfect absorber with that gap, a film's efficiency would be 14.6%. With so indirect a gap a real film also absorbs with a phonon's help, as silicon does, and could be far more efficient.", "Spin–orbit coupling, which is left out, narrows the least direct gap by 1.26 eV, and may move the onsets by as much. The absorption at 589 nm could then be much stronger. A solar cell's efficiency could be far from this one.", "Spin–orbit coupling may invert these bands, which would make this spectrum's edge false."]}, "run_times": {"this_property": ["HSE06 single point with band energies (6 atoms, 147 k-points, bands at 4 k-points): 22 s on 16 vCPUs (AMD EPYC).", "r²SCAN+rVV10 single point with independent-particle optics, 2 runs (6 atoms, 100 k-points): 12 s (1 k-point for the optics, 12 empty bands) and 60 s (29 empty bands, k·p interpolation between the k-points) on 4 vCPUs (AMD EPYC).", "Together these used 11 vCPU-minutes."]}}